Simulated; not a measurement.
{"formula": "MnRh5Zn6", "space_group": "Immm", "property": "orbital make-up of the electronic states", "method": {"name": "r²SCAN, with Löwdin's projections of the states", "program": "our DFT code", "known_error": "In our tests on 61 crystals, our DFT code and VASP agreed within 0.05 eV on a centre and 1 point on a share nine times in ten, but another choice of orbitals often changes a share by 10 to 60% of itself, and typically moves a centre by 0.1 eV, or by 0.3 for an early metal's d and 0.7 for a metal's p."}, "notes": ["Our DFT code projects the states on free atoms' orbitals, made orthogonal by Löwdin's method, and our own script averages over energy, so counts and shares are approximate.", "A shell's centre is the mean energy of the middle 80% of its filled states, over all its element's atoms, and its marks are the means around their 10% and 90% points. Its count includes its share of the bonds, so a formally empty shell has one too.", "In our tests against measurement (in arXiv:1505.05245 and arXiv:2007.11150), r²SCAN put the d states of Zn and Cd 1.6 to 3.2 eV too high.", "Energies are from the Fermi level, and states are counted down to −12 eV, or −17 for Zn 3d. A shell may have gaps between its marks, so its centre is a mean and needn't be a level. Weight in a distant band can pull a mark far out, and the centre too.", "Densities of states are of both spins, and are converged to about 5%, except beside narrow peaks and in dips. Those at the Fermi level are averaged over about 0.1 eV, so beside a steep edge they take in its tail.", "The rest of the states lies in shells that aren't named, such as most elements' outer s, or in no orbital, as between the atoms. Most metals' empty p shells aren't projected on, so their neighbours' counts and shares take in part of that weight.", "The remaining notes are on the crystal's structure and ground state.", "r²SCAN can give a metal moments that are too large, or that the real one lacks, and can choose the wrong order."], "structure": {"cell": {"a": 4.217, "b": 6.047, "c": 12.669}, "sites": [["Mn", "2a", 0, 0, 0], ["Rh", "2d", 0.5, 0, 0.5], ["Rh", "4i", 0, 0, 0.3323], ["Rh", "4j", 0.5, 0, 0.1542], ["Zn", "4h", 0, 0.2327, 0.5], ["Zn", "8l", 0, 0.2583, 0.1724]], "relaxed_in": "r²SCAN", "starting_structure": "a calculated one from the Alexandria database"}, "values": {"filled_shells": {"Mn 3d": {"electrons_per_atom": 5.5, "centre_eV": -3.33, "lower_mark_eV": -5.0, "upper_mark_eV": -1.6}, "Rh 4d": {"electrons_per_atom": 8.8, "centre_eV": -2.13, "lower_mark_eV": -4.8, "upper_mark_eV": -0.7}, "Zn 3d": {"electrons_per_atom": 10.0, "centre_eV": -6.99, "lower_mark_eV": -7.4, "upper_mark_eV": -6.2}}, "states_at_the_fermi_level_per_eV_per_atom": 0.28, "mean_states_per_eV_per_atom_in_ranges_from_the_fermi_level": {"−1.5 to 0 eV": 1.04, "−0.3 to 0 eV": 0.35, "0 to 0.3 eV": 0.25, "0 to 1.5 eV": 0.33}, "shares_at_the_fermi_level_percent": {"Rh 4d": 59, "Mn 3d": 5, "Zn 3d": 2, "the rest": 33}, "states_at_the_fermi_level_per_eV_per_atom_of_its_element": {"Mn 3d": 0.17, "Rh 4d": 0.4, "Zn 3d": 0.013}}, "ground_state": {"method": "r²SCAN", "program": "our DFT code", "energy_above_hull_meV_per_atom": 0, "magnetic_order": "antiferromagnetic"}, "notes_on_the_results": {"notes": ["Within 1.5 eV of the Fermi level the density of states, per eV and atom and averaged over about 0.1 eV, is highest (1.58) at −0.80 eV. Within 1.5 eV of the Fermi level it is lowest (0.22) at +1.10 eV."]}, "run_times": {"this_property": ["Our DFT code, r²SCAN single point with density of states (24 atoms, 180 k-points, 1,210-point k-mesh for the density of states, spin-polarised): 2.7 min on 16 vCPUs (AMD EPYC)."]}}